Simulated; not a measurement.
{"formula": "CsAgCdO2", "space_group": "Cmme", "property": "orbital make-up of the electronic states", "method": {"name": "r²SCAN, with Löwdin's projections of the states", "program": "our DFT code", "known_error": "In our tests on 61 crystals, our DFT code and VASP agreed within 0.05 eV on a centre and 1 point on a share nine times in ten, but another choice of orbitals often changes a share by 10 to 60% of itself, and typically moves a centre by 0.1 eV, or by 0.3 for an early metal's d and 0.7 for a metal's p."}, "notes": ["Our DFT code projects the states on free atoms' orbitals, made orthogonal by Löwdin's method, and our own script averages over energy, so counts and shares are approximate.", "A shell's centre is the mean energy of the middle 80% of its filled states, over all its element's atoms, and its marks are the means around their 10% and 90% points. Its count includes its share of the bonds, so a formally empty shell has one too.", "What a shell has below the lowest energy that is counted, as in the 2s bands of N, O and F, is left out, so its count can be short.", "In our tests against measurement (in arXiv:1505.05245 and arXiv:2007.11150), r²SCAN put the d states of Zn and Cd 1.6 to 3.2 eV too high.", "Energies are from the valence-band top, and states are counted down to −12 eV, or −17 for Cs 5p and Cd 4d. A shell may have gaps between its marks, so its centre is a mean and needn't be a level. Weight in a distant band can pull a mark far out, and the centre too.", "The shares of the highest filled and the lowest empty state are means over any states that are degenerate with them. Those within 0.3 eV can differ, since a flatter band nearby can outweigh that state.", "The empty d shell of Cs isn't projected on, so the other atoms' shares take in part of that weight.", "These states are calculated without spin–orbit coupling, which would split Cs 5p.", "The remaining notes are on the crystal's structure and ground state.", "r²SCAN puts Cu's and Ag's filled d levels too high, so such a compound's gap is typically 0.8 to 1.5 eV too narrow, and can close."], "caution": "Some of these results are doubtful; see the notes after them.", "structure": {"cell": {"a": 6.18, "b": 13.047, "c": 5.257}, "sites": [["Cs", "4g", 0, 0.25, 0.2557], ["Ag", "4c", 0, 0, 0], ["Cd", "4b", 0.25, 0, 0.5], ["O", "8m", 0, 0.0981, 0.6891]], "relaxed_in": "r²SCAN", "starting_structure": "a calculated one from the Alexandria database"}, "values": {"filled_shells": {"Cs 5p": {"electrons_per_atom": 5.9, "centre_eV": -8.31, "lower_mark_eV": -8.7, "upper_mark_eV": -7.7}, "Ag 4d": {"electrons_per_atom": 9.7, "centre_eV": -3.52, "lower_mark_eV": -4.6, "upper_mark_eV": -1.5}, "Cd 4d": {"electrons_per_atom": 9.9, "centre_eV": -7.35, "lower_mark_eV": -7.7, "upper_mark_eV": -6.2}, "O 2p": {"electrons_per_atom": 5.2, "centre_eV": -2.14, "lower_mark_eV": -5.1, "upper_mark_eV": -0.7}}, "shares_within_0.3_eV_of_the_valence_band_top_percent": {"O 2p": 46, "Ag 4d": 37, "Cd 4d": 2, "the rest": 15}, "shares_within_0.3_eV_of_the_conduction_band_bottom_percent": {"O 2p": 27, "Ag 4d": 15, "the rest": 58}, "shares_of_the_highest_filled_state_percent": {"O 2p": 50, "Ag 4d": 36, "Cd 4d": 2, "the rest": 12}, "shares_of_the_lowest_empty_state_percent": {"O 2p": 24, "Ag 4d": 18, "the rest": 58}}, "ground_state": {"method": "r²SCAN", "program": "our DFT code", "energy_above_hull_meV_per_atom": 73, "magnetic_order": "none"}, "notes_on_the_results": {"notes": ["The highest energy at which Cs 5p holds most of the states is −7.82 eV, with no empty range between that and the next filled states.", "The rest of the states lies in shells that aren't named, such as most elements' outer s, or in no orbital, as between the atoms. At the conduction-band bottom it is so large that the named shells are a poor description. Most metals' empty p shells aren't projected on, so their neighbours' counts and shares take in part of that weight."]}, "run_times": {"this_property": ["Our DFT code, r²SCAN single point with density of states (10 atoms, 5×5×5 k-mesh, 1,100-point k-mesh for the density of states): 21 s on 16 vCPUs (Intel Xeon)."]}}